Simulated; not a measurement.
{"formula": "LiCoInF6", "space_group": "P4_2nm", "property": "refractive index and optical absorption", "method": {"name": "r²SCAN+U by independent particles, moved to HSE06's gap, without excitons, local fields, phonons or spin–orbit coupling", "program": "dft", "known_error": "We have no test on magnets, and in our tests on 54 other crystals with direct gaps over 1.2 eV, it missed the refractive index measured below the gap by 3% on average."}, "notes": ["In a magnet one shift for all transitions is crude, and those within an ion's own shell, which colour many such crystals, are missing.", "Spin–orbit coupling, which is left out, may change the gap and this spectrum.", "The onsets share the error of HSE06's gap. In our tests on 44 magnetic insulators of 3d metals, HSE06 missed the measured gap, mostly an edge of absorption, by 0.7 eV on average, and was usually too wide.", "The remaining notes are on the crystal's structure and ground state.", "In our tests on five chlorides and bromides, the gap in r²SCAN with a U was up to 1.5 eV too narrow. We have tested no fluoride, whose gap may be several eV too narrow.", "r²SCAN+U can choose the wrong magnetic order, or give one to a crystal that really has none."], "caution": "The crystal's structure or ground state is in some doubt; see the notes after the results.", "structure": {"cell": {"a": 4.759, "c": 9.519}, "sites": [["Li", "2a", 0, 0, 0], ["Co", "2a", 0, 0, 0.331], ["In", "2a", 0, 0, 0.6648], ["F", "4c", 0.1915, 0.1915, 0.1639], ["F", "4c", 0.1982, 0.1982, 0.4961], ["F", "4c", 0.1993, 0.1993, 0.8325]], "relaxed_in": "r²SCAN+U (U = 2.3 eV on Co)", "starting_structure": "a calculated one from the Alexandria database"}, "values": {"refractive_index_at_long_wavelengths": 1.5, "electronic_permittivity": 2.26, "refractive_index_at_589_nm": 1.51, "refractive_index_at_589_nm_by_polarisation": {"across c": 1.5, "along c": 1.53}, "birefringence_at_long_wavelengths": 0.028, "birefringence_at_589_nm": 0.029, "abbe_number": 68, "onset_of_direct_absorption_at_1_per_μm_eV": 5.73, "onset_above_band_gap_eV": 1.28, "onset_of_direct_absorption_at_10_per_μm_eV": 7.44, "direct_absorption_at_589_nm_per_μm": 0, "efficiency_of_an_ideal_solar_cell_0.5_μm_thick_by_direct_absorption_percent": 0.0}, "ground_state": {"method": "r²SCAN+U", "program": "dft", "energy_above_hull_meV_per_atom": 7, "magnetic_order": "antiferromagnetic", "kind_of_order_is_decided_in_this_method": false}, "notes_on_the_results": {"notes": ["Every transition is moved up by 0.88 eV, which makes the least direct gap 4.44 eV, as in HSE06. That is also its band gap.", "The transition across r²SCAN+U's least direct gap is forbidden or nearly so: its Kane energy 2|p|²/m is under 0.01 eV. The first transition at that point whose mean Kane energy is 1 eV or more lies 2.69 eV higher.", "Direct absorption that is under 1 per μm, but can still matter in a thick piece, begins at the least direct gap of 4.44 eV.", "Some polarisation reaches 1 per μm at 5.64 eV, and at 5.76 eV all of them do, a spread of 0.12 eV. By axis, it is first reached at 5.76 eV across c and 5.64 eV along c.", "Up to 11 eV, the mean ε₂, smoothed by 0.1 eV, has peaks of 1.4 at 9.1 eV and 1.4 at 9.8 eV.", "The remaining notes are on the crystal's structure and ground state.", "The magnetic order is undecided, since the lowest states are too close to rank with confidence.", "The gap depends on the order: in r²SCAN+U and on the same k-points, another state, with a net moment of 3.0 μB per formula unit, has a gap that is 0.10 eV narrower."]}, "run_times": {"this_property": ["HSE06 single point with band energies (36 atoms, 12 k-points, bands at 4 k-points, spin-polarised): 49 s on 16 vCPUs (AMD EPYC).", "r²SCAN+U single point with independent-particle optics (36 atoms, 96 k-points, 268 bands, k·p interpolation between the k-points, spin-polarised): 2.4 min on 16 vCPUs (AMD EPYC).", "r²SCAN+U single point with independent-particle optics (36 atoms, 96 k-points, 1 k-point for the optics, 79 empty bands, spin-polarised): 83 s on 16 vCPUs (AMD EPYC).", "Together these used 74 vCPU-minutes."]}}